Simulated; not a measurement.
{"formula": "AgCuInGaTe4", "space_group": "I-4", "property": "doping limits", "method": {"name": "r²SCAN+rVV10 supercells of the charged native defects, at one k-point, corrected for their size, and set against HSE06's band edges", "program": "VASP 6.6.1, with our DFT code for the band edges and the permittivity, and pydefect 0.10.1 for the correction", "known_error": "Where two crystals' limits differed by 0.75 eV or more, the one with the lower value had reached the higher measured carrier density in 26 of 26 p-type pairs, mostly against three oxides, and 36 of 47 n-type ones, and in wide gaps the limits can be too hopeful by 0.7 eV or more."}, "notes": ["A limit is the Fermi level at which the first of these native defects costs nothing, and says nothing of whether a dopant dissolves or is shallow.", "The remaining notes are on the crystal's structure and ground state.", "r²SCAN+rVV10 puts Cu's and Ag's filled d levels too high, so such a compound's gap is typically 0.6 to 1.1 eV too narrow, and can close.", "With spin–orbit coupling a gap in r²SCAN+rVV10 is usually too narrow, so it needn't be nearer the real one than the gap without."], "caution": "Some of these results are doubtful; see the notes after them.", "structure": {"cell": {"a": 6.256, "c": 12.25}, "sites": [["Ag", "2a", 0, 0, 0], ["Cu", "2c", 0, 0.5, 0.25], ["In", "2d", 0, 0.5, 0.75], ["Ga", "2b", 0, 0, 0.5], ["Te", "8g", 0.2241, 0.2581, 0.3744]], "relaxed_in": "r²SCAN+rVV10", "starting_structure": "a calculated one from the Materials Project"}, "values": {"host_band_gap_eV": 1.1, "p_type_limit_above_valence_band_eV": -0.24, "n_type_limit_below_conduction_band_eV": 0.53, "growth_for_these_limits": "the best for each doping", "are_only_lower_bounds": true}, "ground_state": {"method": "r²SCAN+rVV10", "program": "our DFT code", "energy_above_hull_meV_per_atom": 5, "magnetic_order": "none"}, "notes_on_the_results": {"notes": ["The limits are from vacancies of Ag, Cu, In, Ga and Te; interstitial Ag, Cu, In, Ga and Te; the antisites Te on Ag, Te on Cu, Te on Ga, Te on In, Ag on Te, Cu on Te, Ga on Te, Ga on Ag, Ga on Cu, In on Te, In on Ag, In on Cu, Ag on Ga, Ag on In, Cu on Ga, Cu on In, Ga on In and In on Ga. Net charges are in brackets, with any spin. With its electrons paired, each is taken at its usual charges, or, if it has none, at growing charges of both signs, up to one that is too great for it, and beyond 4 only as far as its ions' full charges lead. Unpaired electrons are tried where one of those states has a level for them. A listed state needn't be the defect's stable one anywhere in the gap, and at a high charge may include carriers that the host traps beside it. The supercell has 48 atoms, and its images lie 11.6 Å apart. There, at one mean-value k-point, away from Γ, VASP relaxed 110 defect structures with PBEsol, and then, with r²SCAN+rVV10, each defect's best at each charge that it held. A relaxation stops, often at its first step in the second functional, once it is predicted to gain under 4 meV more in the first or 8 meV in the second, and that gain is counted. One that runs out of steps may have up to 50 meV left. The size correction (after Kumagai and Oba) uses a static permittivity of 12.8 to 13.4 by axis.", "Aligned by the mean electrostatic potential, HSE06's valence-band top lies 0.35 eV below r²SCAN+rVV10's, and its conduction-band bottom 0.18 eV above r²SCAN+rVV10's, whose gap is 0.57 eV with the supercell's settings. These values leave out spin–orbit coupling, which narrows the ground state's gap by 0.18 eV. The chemical potentials are bounded by the crystal's competing phases, calculated in our DFT code with r²SCAN+rVV10 at 0 K. Any lower form of its own formula is ignored. These energies put the crystal 5 meV per atom above its competing phases of other formulas, which is within the functional's error, so it is taken as level with them, which narrows the chemical potentials' range or fixes them.", "p-type limit: −0.24 eV, counted from the valence-band top into the gap, and so inside the band. Only with the Fermi level there would In on Ag (2+) and In on Cu (2+) cost nothing. By HSE06's edges that is too near the edge to tell whether p-type doping is hindered. This is with chemical potentials, counted from the elements at 0 K, of −0.12 eV for Ag, −0.16 eV for Cu, −1.18 eV for In, −1.12 eV for Ga and 0.00 eV for Te, in equilibrium with elemental Te, solid AgInTe₂ from the Materials Project, solid CuGaTe₂ from the Materials Project, solid Ag₂Te from the Materials Project and solid Cu₂GaTe₃ from Alexandria.", "In that growth, with the Fermi level at the valence-band top, the formation energies, in the order in which the donors would pin it, are 0.47 eV for In on Ag (2+), 0.48 eV for In on Cu (2+), 0.55 eV for Ga on Cu (2+), 0.63 eV for Ga on Ag (2+), 0.67 eV for interstitial Ag (+), 2.17 eV for Te on Ag (3+), 2.41 eV for Te on Cu (3+), 0.82 eV for interstitial Cu (+), 1.01 eV for Te on In (+), 3.22 eV for interstitial Ga (3+), 3.23 eV for interstitial In (3+), 1.15 eV for Te on Ga (+), 3.55 eV for In on Te (3+), 2.40 eV for the Te vacancy (2+), 2.68 eV for interstitial Ga (2+, spin 1/2), 1.37 eV for In on Ag (+, spin 1/2), 1.38 eV for Ga on Ag (+, spin 1/2), 1.40 eV for Te on Ag (+), 1.41 eV for Ga on Cu (+, spin 1/2), 4.30 eV for Ga on Te (3+), 2.89 eV for interstitial In (2+, spin 1/2), 1.49 eV for In on Cu (+, spin 1/2), 1.59 eV for Te on Cu (+), 1.97 eV for Ag on Te (+), 2.31 eV for interstitial Ga (+), 2.58 eV for In on Te (+), 2.76 eV for interstitial In (+), 3.27 eV for Cu on Te (+) and 3.51 eV for Ga on Te (+). Where a defect costs more at a greater charge, by these energies it never takes that charge with the Fermi level in the gap. In on Ag (2+) has 4 Te at 2.81 Å, where Ag had 4 Te at 2.76 Å.", "n-type limit: 0.53 eV, counted from the conduction-band bottom into the gap. With the Fermi level there, the Cu vacancy (−) costs nothing. This is with chemical potentials, counted from the elements at 0 K, of 0.00 eV for Ag, −0.03 eV for Cu, −0.47 eV for In, −0.41 eV for Ga and −0.42 eV for Te, in equilibrium with elemental Ag, solid AgInTe₂ from the Materials Project, solid CuGaTe₂ from the Materials Project, solid GaTe from the Materials Project and solid CuInTe₂ from the Materials Project.", "In that growth, with the Fermi level at the conduction-band bottom, the formation energies, in the order in which the acceptors would pin it, are −0.53 eV for the Cu vacancy (−), −0.38 eV for the Ag vacancy (−), −0.17 eV for Cu on In (2−), −0.14 eV for Cu on Ga (2−), −0.10 eV for Ag on In (2−), 0.09 eV for Ag on Ga (2−), 0.39 eV for the In vacancy (3−), 0.47 eV for the Ga vacancy (3−), 0.17 eV for Cu on Ga (−, spin 1/2), 0.91 eV for the Ga vacancy (2−, spin 1/2), 0.95 eV for the In vacancy (2−, spin 1/2), 0.57 eV for Cu on In (−, spin 1/2), 0.64 eV for Ag on In (−, spin 1/2), 0.74 eV for Ag on Ga (−, spin 1/2), 1.53 eV for the Te vacancy (2−), 2.31 eV for Cu on Te (3−), 2.75 eV for Ga on Te (3−), 1.85 eV for Ga on Te (2−, spin 1/2), 3.08 eV for In on Te (3−), 2.31 eV for In on Te (2−, spin 1/2), 3.11 eV for interstitial Te (2−), 1.56 eV for Ag on Te (−), 1.65 eV for the Te vacancy (−, spin 1/2), 1.72 eV for Ga on Te (−), 1.78 eV for In on Te (−), 1.91 eV for Cu on Te (−) and 3.00 eV for interstitial Te (−, spin 1/2). Where a defect costs more at a greater charge, by these energies it never takes that charge with the Fermi level in the gap. Around the Cu vacancy (−), its 4 nearest Te (at first 2.57 Å away) move about 0.15 Å inwards.", "The Te vacancy (+), Te on Ag (2+), Te on Cu (2+), Te on Ga (3+), Te on Ga (2+), Te on In (3+), Te on In (2+), Ag on Te (3+), Ag on Te (2+), Cu on Te (3+), Cu on Te (2+), Ga on Te (5+), Ga on Te (2+), Ga on Te (4+), In on Te (5+), In on Te (2+) and In on Te (4+) are left out, since each doesn't hold that charge here, and takes electrons from the valence band or from distant atoms. Ag on Te (3−), Ag on Te (2−), Cu on Te (2−), Ga on In (2−), Ga on In (−), In on Ga (2−) and In on Ga (−) are left out, since each doesn't hold that charge here, and gives electrons to the conduction band or to distant atoms. Whether a defect holds a charge was tested only in PBEsol or r²SCAN, so a state that is left out might be held with the Fermi level between r²SCAN's band edge and HSE06's. The p-type limit lies beyond r²SCAN's own band edge, so such a state could pin the Fermi level sooner. Ag on Cu and Cu on Ag weren't calculated, being neutral at the ions' usual charges. But such an added ion may take another charge, so a limit may be too hopeful. A hole or an electron in a wide orbital that is made of a band's own states is taken to move with that band's edge from r²SCAN to HSE06. The formation energies above include that change, which is 0.70 eV for interstitial Ga (3+), 0.35 eV for interstitial Ga (2+, spin 1/2), 0.70 eV for interstitial In (3+), 0.35 eV for interstitial In (2+, spin 1/2), 0.70 eV for Cu on Te (+), 0.70 eV for Ga on Te (+), 0.70 eV for Ga on Te (3+), 0.70 eV for In on Te (3+), 0.35 eV for the Ga vacancy (2−, spin 1/2), 0.35 eV for the In vacancy (2−, spin 1/2), 0.35 eV for Ag on Ga (−, spin 1/2), 0.35 eV for Ag on In (−, spin 1/2), 0.35 eV for Cu on In (−, spin 1/2), 0.37 eV for Ga on Te (3−), 0.37 eV for In on Te (3−) and 0.18 eV for In on Te (2−, spin 1/2)."]}, "run_times": {"this_property": ["Our DFT code, r²SCAN single point, 2 runs (8 atoms): 13 s (36 k-points) and 27 s (144 k-points) on 4 vCPUs (Intel Xeon Platinum 8488C).", "Our DFT code, r²SCAN single point with band energies, 3 runs (8 atoms): from 14 s (5×5×5 k-mesh, bands at 3 k-points) to 46 s (75 k-points, bands at 4 k-points) on 4 vCPUs, summing to 1.7 min.", "Our DFT code, HSE06 single point with band energies (8 atoms, 75 k-points, bands at 1 k-point): 69 s on 16 vCPUs (Intel Xeon).", "Our DFT code, r²SCAN DFPT Γ-point phonons, permittivity and Born charges with their ground state (8 atoms, 144 k-points, further k-points of its own for the field's response): 2.8 min on 16 vCPUs (Intel Xeon).", "pydefect, finite-size charge corrections, 169 runs: 2 to 4 s each on 4 vCPUs, summing to 6.2 min.", "Its runs, timed or not, include those on the perfect crystal, and any on an element, but not those behind its hull of competing phases."]}}